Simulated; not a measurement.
{"formula": "BaCa2LaCo", "space_group": "P4/mmm", "property": "relaxed structure and formation energy", "method": {"name": "r²SCAN", "program": "dft", "known_error": "On magnetic metals in our tests, it missed measured formation enthalpies by 0.08 eV per atom and volumes by 2% on average. Its competing phases and elements may have used any of our builds. Put on one zero, their energies agreed within 0.13 meV per atom in nine of ten, but about one magnetic run in fifty ended in another state."}, "notes": ["A learned potential took the relaxation's first steps, and DFT finished it. No distortion of lower symmetry was looked for, except any that an order of spins or orbitals brings, so the crystal may be unstable against one.", "The hull is built from a list of measured and predicted phases of these elements, in the same method. Most of those were relaxed by a learned potential and then loosely by DFT, which in a few left the potential's cell as it was.", "In our tests the cohesive energies of 22 transition metals missed by 0.4 eV per atom on average, and a compound carries its elements' errors in proportion.", "The states at the Fermi level are averaged over about 0.1 eV.", "Our list of phases has no other structure of this formula, so none was compared.", "r²SCAN puts the magnetic metals Cr, Fe and Co too low in energy beside many of their compounds, so one that has been made can seem unstable, most of all where that element is among its competing phases. In our tests, the formation energies of CoSb, Co₂P, Zr₂Co, HfCo₂, FeGe, FeSi and Cr₃Si lay about 0.1 to 0.2 eV per atom above measured ones, but those of Pt's alloys with Cr or Fe (CrPt₃, FePt, FePt₃ and Fe₃Pt) lay about as far below.", "r²SCAN can give a metal moments that are too large, or that the real one lacks, and can choose the wrong order."], "caution": "Some of these results are doubtful; see the notes after them.", "structure": {"cell": {"a": 5.95, "c": 5.264}, "sites": [["Ba", "1a", 0, 0, 0], ["Ca", "2e", 0, 0.5, 0.5], ["La", "1c", 0.5, 0.5, 0], ["Co", "1d", 0.5, 0.5, 0.5]], "relaxed_in": "r²SCAN", "before_relaxation": {"source": "a calculated one from the Alexandria database", "space_group": "P4/mmm", "cell": {"a": 5.873, "c": 5.261}, "sites": [["Ba", "1a", 0, 0, 0], ["Ca", "2e", 0, 0.5, 0.5], ["La", "1c", 0.5, 0.5, 0], ["Co", "1d", 0.5, 0.5, 0.5]]}}, "values": {"formation_energy_eV_per_atom": 0.092, "energy_above_hull_meV_per_atom": 121, "cohesive_energy_eV_per_atom": 2.88, "band_gap_eV": 0.0, "states_at_fermi_level_per_eV_per_atom": 0.55, "unenhanced_sommerfeld_coefficient_mJ_per_K2_per_mol_of_atoms": 1.29, "density_g_per_cm3": 3.7, "volume_Å3_per_atom": 37.27, "magnetic_order": "ferrimagnetic", "kind_of_order_is_decided_in_this_method": false, "net_moment_μB_per_formula_unit": 0.67, "dimensions_of_bonding": 3, "is_polar": false, "nearest_neighbours_Å": {"La–Co": 2.63, "Ca–Co": 2.98, "Ba–Ca": 3.97}, "neighbours": {"Ba": "8 Ca at 3.97 Å and 4 La at 4.21 Å [cuboctahedron]", "Ca": "2 Co at 2.98 Å (180° apart), 4 Ba at 3.97 Å and 4 La at 3.97 Å", "La": "2 Co at 2.63 Å (180° apart), 8 Ca at 3.97 Å and 4 Ba at 4.21 Å", "Co": "2 La at 2.63 Å (180° apart) and 4 Ca at 2.98 Å"}, "lowest_mixture_of_other_formulas": [{"formula": "BaCa5", "space_group": "P-62m", "share_of_atoms": 0.48, "formation_energy_eV_per_atom": -0.003, "structure_is_from": "Alexandria"}, {"formula": "LaCo", "space_group": "P6_3/mmc", "share_of_atoms": 0.4, "formation_energy_eV_per_atom": -0.07, "structure_is_from": "our own calculations"}, {"formula": "Ba", "share_of_atoms": 0.12}], "energy_above_that_mixture_meV_per_atom": 121}, "notes_on_the_results": {"notes": ["The formation energy is relative to bcc Ba, fcc Ca, double hcp La and ferromagnetic fcc Co (lower in r²SCAN than its usual form).", "The magnetic order is undecided, since the lowest states are too close to rank with confidence.", "In its magnetic order, a distortion shifts atoms by up to 0.02 Å, which is averaged out in the structure that is given."]}, "run_times": {"relaxation_and_ground_state": ["The learned potential PET-OMat, first guess at the structure, which DFT may not use (5 atoms): 9 s on 4 vCPUs (AMD EPYC).", "r²SCAN single point, 8 runs: from 8 s (5 atoms, 250 k-points, light settings) to 66 s (10 atoms, 128 k-points, spin-polarised, light settings) on 4 vCPUs, summing to 3.0 min.", "r²SCAN single point, 3 runs (spin-polarised, light settings): from 7 s (10 atoms, 128 k-points) to 16 s (20 atoms, 64 k-points) on 16 vCPUs (AMD EPYC), summing to 36 s.", "r²SCAN relaxation, 7 runs (spin-polarised): from 16 s (5 atoms, 448 k-points, 5 steps) to 62 s (20 atoms, 50 k-points, 8 steps) on 16 vCPUs, summing to 4.0 min.", "r²SCAN single point with band energies (10 atoms, 256 k-points, bands at 72 k-points, spin-polarised): 51 s on 16 vCPUs (AMD EPYC).", "Together these used 1.7 vCPU-hours."]}}